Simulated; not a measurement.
{"formula": "MgIn4Bi", "space_group": "Cmcm", "property": "relaxed structure and formation energy", "method": {"name": "r²SCAN", "program": "dft", "known_error": "On alloys and other crystals with few anions or none in our tests, it missed measured formation enthalpies by 0.05 eV per atom and volumes by 1.5% on average. Its competing phases and elements may have used any of our builds. Put on one zero, their energies agreed within 0.13 meV per atom in nine of ten, but about one magnetic run in fifty ended in another state."}, "notes": ["A learned potential took the relaxation's first steps, and DFT finished it. No distortion of lower symmetry was looked for, except any that an order of spins or orbitals brings, so the crystal may be unstable against one.", "The hull is built from a list of measured and predicted phases of these elements, in the same method. Most of those were relaxed by a learned potential and then loosely by DFT, which in a few left the potential's cell as it was.", "Without spin–orbit coupling, which lowers free atoms of Tl, Pb, Bi and Po, the cohesive energy is too high.", "The states at the Fermi level are averaged over about 0.1 eV.", "A label such as In1 counts that element's sites, in the structure's order.", "The formation energy is relative to hcp Mg, tetragonal In and rhombohedral Bi.", "Our list of phases has no other structure of this formula, so none was compared."], "structure": {"cell": {"a": 6.217, "b": 20.383, "c": 5.129}, "sites": [["Mg", "4c", 0, 0.157, 0.25], ["In", "8g", 0.2396, 0.9544, 0.25], ["In", "8g", 0.2471, 0.2953, 0.25], ["Bi", "4c", 0, 0.6074, 0.25]], "relaxed_in": "r²SCAN", "before_relaxation": {"source": "a calculated one from the Alexandria database", "space_group": "Cmcm", "cell": {"a": 6.249, "b": 20.503, "c": 5.174}, "sites": [["Mg", "4c", 0, 0.1498, 0.25], ["In", "8g", 0.2416, 0.955, 0.25], ["In", "8g", 0.2487, 0.2945, 0.25], ["Bi", "4c", 0, 0.6102, 0.25]]}}, "values": {"formation_energy_eV_per_atom": 0.016, "energy_above_hull_meV_per_atom": 128, "cohesive_energy_eV_per_atom": 2.25, "band_gap_eV": 0.0, "states_at_fermi_level_per_eV_per_atom": 0.48, "unenhanced_sommerfeld_coefficient_mJ_per_K2_per_mol_of_atoms": 1.13, "density_g_per_cm3": 7.08, "volume_Å3_per_atom": 27.08, "magnetic_order": "none", "formation_energy_with_spin_orbit_eV_per_atom": 0.023, "band_gap_with_spin_orbit_eV": 0.0, "states_at_fermi_level_with_spin_orbit_per_eV_per_atom": 0.5, "dimensions_of_bonding": 3, "is_polar": false, "nearest_neighbours_Å": {"In–In": 2.98, "Mg–In": 3.16, "Mg–Bi": 3.27}, "neighbours": {"Mg": "6 In (4 at 3.16 and 2 at 3.21 Å) and 2 Bi at 3.27 Å", "In1": "5 In (1 at 2.98, 2 at 3.17 and 2 at 3.24 Å) and 3 Bi (2 at 3.28 and 1 at 3.51 Å)", "In2": "5 In at 3.07 to 3.24 Å, 3 Mg (2 at 3.16 and 1 at 3.21 Å) and 2 Bi at 3.59 Å", "Bi": "2 Mg at 3.27 Å and 10 In (4 at 3.28, 2 at 3.51 and 4 at 3.59 Å)"}, "lowest_mixture_of_other_formulas": [{"formula": "In", "space_group": "Cmce", "share_of_atoms": 0.611, "formation_energy_eV_per_atom": -0.019, "lies_below_the_elements_reference": true, "structure_is_by_analogy": true}, {"formula": "Mg3Bi2", "space_group": "Ia-3", "share_of_atoms": 0.278, "formation_energy_eV_per_atom": -0.324, "structure_is_from": "the Materials Project"}, {"formula": "InBi", "space_group": "F-43m", "share_of_atoms": 0.111, "formation_energy_eV_per_atom": -0.087, "structure_is_from": "the Materials Project"}], "energy_above_that_mixture_meV_per_atom": 128}, "notes_on_the_results": {"notes": ["The values with spin–orbit coupling rest on a further run, with no atom moved. All the others leave it out. The coupling's change in the states at the Fermi level is only rough, above all near a band's edge, since its tetrahedra aren't corrected for the bands' curvature.", "The InBi in the mixture lies 63 meV per atom below a measured form, which is in space group P4/nmm (COD 9008957).", "No moments survive from a start with parallel spins."]}, "run_times": {"relaxation_and_ground_state": ["The learned potential PET-MAD, first guess at the structure, which DFT may not use (12 atoms): 11 s on 4 vCPUs (Intel Xeon).", "r²SCAN single point, 3 runs (12 atoms): from 16 s (96 k-points, light settings) to 29 s (96 k-points, spin-polarised, light settings) on 4 vCPUs (Intel Xeon), summing to 73 s.", "r²SCAN single point (12 atoms, 280 k-points): 15 s on 16 vCPUs (Intel Xeon).", "r²SCAN relaxation, 2 runs (12 atoms): 40 s (280 k-points, 8 steps) and 41 s (120 k-points, 9 steps) on 16 vCPUs (Intel Xeon).", "r²SCAN single point with band energies (12 atoms, 128 k-points, bands at 124 k-points): 30 s on 16 vCPUs (Intel Xeon).", "r²SCAN single point with density of states (12 atoms, 90 k-points, 720-point k-mesh for the density of states): 18 s on 16 vCPUs (Intel Xeon).", "r²SCAN+SOC single point with density of states (12 atoms, 90 k-points, 720-point k-mesh for the density of states): 73 s on 16 vCPUs (Intel Xeon).", "Together these used 63 vCPU-minutes."]}}